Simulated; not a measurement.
{"formula": "Bi2OS2", "space_group": "P4/nmm", "property": "point defect", "of": {"defect": "O vacancy"}, "method": {"name": "HSE06 supercell at one k-point, with the atoms held where r²SCAN+rVV10 left them after a search in PBEsol, and corrected for its size", "program": "VASP 6.6.1, with our DFT code for the band gap and the permittivities, and pydefect 0.10.1 for the correction", "known_error": "Seven anion vacancies' levels were 0.5 eV from measured ones on average."}, "notes": ["A shallow level's depth isn't the hybrid's own, since the model takes its mass and permittivity from the study in r²SCAN.", "The remaining notes are on the crystal's structure and ground state.", "The ground state's two gaps alone don't show whether spin–orbit coupling has inverted the bands.", "Without spin–orbit coupling, the gap in r²SCAN+rVV10 of a compound of Pb, Bi or Po can be far wider than the real one, as it is in PbTe and Bi₂Te₃.", "With spin–orbit coupling a gap in r²SCAN+rVV10 is usually too narrow, unless the bands are inverted, so it needn't be nearer the real one than the gap without."], "caution": "Some of these results are doubtful; see the notes after them.", "values": {"host_band_gap_eV": 1.28, "stable_charges": [2, 1, 0], "further_charges_may_be_stable": true, "transition_levels": [{"charges": "+2/+1", "above_valence_band_eV": 1.28, "below_conduction_band_eV": 0.0, "kind": "shallow donor"}, {"charges": "+1/0", "above_valence_band_eV": 1.28, "below_conduction_band_eV": 0.0, "kind": "shallow donor"}]}, "structure": {"origin_choice": 2, "cell": {"a": 3.948, "c": 13.913}, "sites": [["Bi", "2c", 0.25, 0.25, 0.0898], ["Bi", "2c", 0.25, 0.25, 0.6331], ["O", "2a", 0.75, 0.25, 0], ["S", "2c", 0.25, 0.25, 0.3924], ["S", "2c", 0.25, 0.25, 0.8129]], "relaxed_in": "r²SCAN+rVV10", "starting_structure": "a calculated one from the Materials Project"}, "ground_state": {"method": "r²SCAN+rVV10", "program": "our DFT code", "energy_above_hull_meV_per_atom": 0, "magnetic_order": "none"}, "notes_on_the_results": {"notes": ["Charges from +2 to 0 were calculated, in a supercell of 80 atoms whose images lie 11.2 Å apart. There, at one mean-value k-point, away from Γ, VASP relaxed six defect structures with PBEsol, and then, with r²SCAN+rVV10, the best at each charge that the defect held. A relaxation stops, often at its first step in the second functional, once it is predicted to gain under 4 meV more in the first or 8 meV in the second, and that gain is counted. One that runs out of steps may have up to 50 meV left. The size correction (after Kumagai and Oba) uses a static permittivity of 27 to over 200 by axis.", "VASP then ran HSE06 on three of the defect's structures and on the perfect cell, with the atoms held. Those are the states that were stable in r²SCAN or might become so, and the hybrid hasn't tested any other charge. The valence-band top is the perfect cell's highest level, moved by r²SCAN's step from its k-point to the true top, and the gap of 1.3 eV is HSE06's by our DFT code. These values leave out spin–orbit coupling, which narrows the ground state's gap by 0.59 eV.", "As the Fermi level rises through the gap, the defect's charge goes from +2 to +1, then 0. (+2/+1) is shallow: no deeper state of its electron was found, and a hydrogen-like model with a calculated band mass of 0.28 free-electron masses binds it by under 0.01 eV. (+1/0) is shallow: no deeper state of its electron was found, and a hydrogen-like model with a calculated band mass of 0.28 free-electron masses binds it by under 0.01 eV. No negative state was found to be stable in the gap.", "Counting from the valence-band top, the study from r²SCAN+rVV10's energies, in the same gap, has (+2/+1) shallow, under 0.01 eV from the conduction-band bottom by a hydrogen-like model; (+1/0) shallow, under 0.01 eV from the conduction-band bottom by a hydrogen-like model.", "At a charge of +2, its 4 nearest Bi (at first 2.34 Å away) move about 0.3 Å outwards, and its 4 nearest O (at first 2.79 Å away) move about 0.05 Å inwards.", "In HSE06 some of the charge is in a band at a charge of +1, so that state is left out.", "No run was made at a negative charge, since the search stops where PBEsol shows no level of the defect's own for more electrons, so such a state isn't ruled out.", "These further numbers aren't settled. A state at a charge of +1 isn't counted, since some of the charge is in a band. If it is counted, then by HSE06's own states, at +2, +1 and 0, (+2/+1) lies 0.62 eV inside the conduction band. The energy of so spread an electron depends on the cell. At its one k-point, the perfect crystal's lowest empty level lies 0.66 eV above the conduction-band bottom, and the electron gains up to 0.08 eV by exchange with itself.", "The study in r²SCAN has these doubts, which the hybrid hasn't tested. With the Fermi level at the valence-band top, S on O's site and a distant vacancy of S together cost 0.6 eV less, so there this vacancy may turn into such a pair."]}, "run_times": {"this_property": ["Our DFT code, r²SCAN single point, 2 runs (10 atoms): 5 s (50 k-points) and 6 s (196 k-points) on 4 vCPUs.", "Our DFT code, r²SCAN single point with band energies, 7 runs (10 atoms): from 5 s (50 k-points, bands at 7 k-points) to 9 s (50 k-points, bands at 10 k-points) on 4 vCPUs, summing to 52 s.", "Our DFT code, HSE06 single point with band energies (10 atoms, 98 k-points, bands at 2 k-points): 31 s on 16 vCPUs (AMD EPYC).", "Our DFT code, r²SCAN DFPT Γ-point phonons, permittivity and Born charges with their ground state (10 atoms, 128 k-points, 672-point k-mesh for the field's response in a reduced basis): 4.5 min on 16 vCPUs (AMD EPYC).", "Our DFT code, r²SCAN DFPT Γ-point phonons with their ground state (10 atoms, 400 k-points): 4.0 min on 16 vCPUs (AMD EPYC).", "pydefect, finite-size charge corrections, 8 runs: 3 to 4 s each on 4 vCPUs (AMD EPYC), summing to 28 s.", "Its runs, timed or not, include those on the perfect crystal, and the semilocal search for the defect's structures."]}}